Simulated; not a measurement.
{"formula": "LaSF", "space_group": "P4/nmm", "property": "band gap under pressure", "method": {"name": "r²SCAN, from cells of slightly less and more volume with the shape and atoms relaxed, at 0 K", "program": "dft", "known_error": "In our tests of r²SCAN on nine mostly stiff crystals without moments, the gap's dE/d ln V was on average 1.0 eV from the measured one and its dE/dP 7 meV per GPa, though a soft crystal's error per GPa can be many times that."}, "notes": ["The remaining notes are on the crystal's structure and ground state.", "The gap in r²SCAN is typically 20 to 30% too narrow, by our tests."], "caution": "The crystal's structure or ground state is in some doubt; see the notes after the results.", "structure": {"origin_choice": 2, "cell": {"a": 4.054, "c": 6.972}, "sites": [["La", "2c", 0.25, 0.25, 0.2299], ["S", "2c", 0.25, 0.25, 0.6517], ["F", "2a", 0.75, 0.25, 0]], "relaxed_in": "r²SCAN", "starting_structure": "a measured one from the Crystallography Open Database"}, "values": {"gap_slope_with_pressure_meV_per_GPa": -20.8, "gap_slope_with_log_volume_eV": 2.05, "least_direct_gap_slope_with_log_volume_eV": 2.05, "hydrostatic_bulk_modulus_GPa": 98.6}, "ground_state": {"method": "r²SCAN", "program": "dft", "energy_above_hull_meV_per_atom": 0, "band_gap_eV": 1.87, "magnetic_order": "none"}, "notes_on_the_results": {"notes": ["With 2% less and more volume (steps of 0.02 in ln V), and the shape and atoms relaxed, the pressure changes by +2.06 and −1.89 GPa, which is a bulk modulus of 98.6 GPa. Each 1% of volume changes a by 0.31% and c by 0.38%.", "The r²SCAN gap changes by −43 meV when squeezed and by +39 meV when stretched, so dE/d ln V is 2.05 eV and dE/dP is −20.8 meV per GPa.", "The gap stays direct, so the least direct gap has nearly the same slope.", "The remaining notes are on the crystal's structure and ground state.", "Learned potentials relaxed some other structures of this formula and put them higher, and DFT didn't calculate them, so one may still be lower."]}, "run_times": {"this_property": ["r²SCAN relaxation in a fixed cell, 5 runs (6 atoms, 384 k-points): from 14 s (3 steps) to 21 s (4 steps) on 4 vCPUs (Intel Xeon), summing to 93 s.", "r²SCAN single point with band energies, 3 runs (6 atoms, bands at 42 k-points): from 3 s to 4 s (both of those: 72 k-points) on 4 vCPUs (Intel Xeon), summing to 11 s.", "Together these used 6.9 vCPU-minutes."]}}